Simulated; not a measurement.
{"formula": "Sc6Rh7Al16", "space_group": "Fm-3m", "property": "surface energy and work function", "of": {"face": "(1 1 0)", "terminations": ["Sc2Rh3Al8, with 2 Al at 1.44 Å beneath it as cut", "2 Al, with 2 Sc at 0.35 Å beneath it as cut"]}, "method": {"name": "r²SCAN on a slab", "program": "dft", "known_error": "In our r²SCAN tests, work functions were 0.2 eV too low on average and up to 0.7 (37 faces of 16 crystals), and five elements' mean surface energies within 21% of measurement; compounds' are untested."}, "notes": ["The surface stress is rough: in our test on one face of a metal, it went from 0.8 to 1.9 N/m with the mesh and the thickness.", "The cut breaks 16.8 Al–Al (2.75 to 2.95 Å), 13.1 Rh–Al (2.51 to 2.70 Å), 11.2 Sc–Al (2.95 to 3.00 Å), 7.5 Sc–Rh (3.12 Å) and 5.6 Sc–Sc (3.57 Å) bonds per nm², for the two new faces together.", "The slab's two sides differ, so its energy and stress are their means, and any pair of numbers is in the order of the terminations.", "The slab is bare and stoichiometric. A learned potential (PET-OMat) chose its cut and starting positions, from which r²SCAN relaxed it, with its middle held. A reconstruction may have been missed, and no other thickness was tried."], "structure": {"cell": {"a": 12.3}, "sites": [["Sc", "24e", 0.2949, 0, 0], ["Rh", "4a", 0, 0, 0], ["Rh", "24d", 0, 0.25, 0.25], ["Al", "32f", 0.1197, 0.1197, 0.1197], ["Al", "32f", 0.3327, 0.3327, 0.3327]], "relaxed_in": "r²SCAN", "starting_structure": "a calculated one from the Materials Project", "slab": {"atoms": 87, "thickness_A": 13.0, "surface_cell": {"a": 8.7, "b": 12.3, "gamma": 90.0}}}, "values": {"mean_surface_energy_J_per_m2": 1.67, "work_function_eV": [4.5, 4.03], "mean_tensile_surface_stress_averaged_over_directions_N_per_m": 2.1, "outer_atoms_move_out_from_slab_middle_A": [{"Al": {"least": 0.02, "greatest": 0.13}, "Sc": -0.05, "Rh": {"least": -0.29, "greatest": -0.15}}, {"Al": 0.04}]}, "ground_state": {"method": "r²SCAN", "program": "dft", "energy_above_hull_meV_per_atom": 4, "magnetic_order": "none"}, "notes_on_the_results": {"notes": ["Another cut of this face gives 1.73 J/m², as the mean of its two sides."]}, "run_times": {"this_property": ["The learned potential PET-OMat, first guess at the structure, which DFT may not use (29 atoms): 7 s on 4 vCPUs (AMD EPYC).", "The learned potential PET-OMat, screening and relaxations of candidate slabs, 4 runs: from 54 s (at most 112 atoms, 1 face) to 2.7 min (at most 200 atoms, 3 faces) on 16 vCPUs, summing to 6.8 min.", "r²SCAN relaxation in a fixed cell, 5 runs (cell with vacuum): from 45 s (58 atoms, 25 k-points, 5 steps) to 2.5 min (87 atoms, 15 k-points, 5 steps) on 16 vCPUs (AMD EPYC), summing to 6.0 min.", "r²SCAN single point, 8 runs: from 35 s (58 atoms, 49 k-points, cell with vacuum) to 2.2 min (87 atoms, 35 k-points, cell with vacuum) on 16 vCPUs (AMD EPYC), summing to 8.6 min.", "Together these used 5.7 vCPU-hours.", "These runs were for 5 cuts of its faces together."]}}